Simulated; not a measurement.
{"formula": "Li2O2", "space_group": "P-62m", "property": "point defect", "of": {"defect": "F on O's site", "site": ["O", "4h", "1/3", "2/3", 0.1917]}, "method": {"name": "DD-RSH-CAM supercell at one k-point, with the atoms held where r²SCAN left them after a search in PBEsol, and corrected for its size", "program": "VASP 6.6.1, with our DFT code for the band gap and the permittivities, and pydefect 0.10.1 for the correction", "known_error": "Seventeen donors' levels were 0.19 eV from measured ones on average, but the six deeper than 0.1 eV were 0.4 off and the worst 1.7."}, "notes": ["Only the nearest neighbours are listed, so longer bonds may be left out.", "In our tests on nine oxides of Zn, Cd or main-group metals, DD-RSH-CAM's gap was always wider than the measured one, by 0.7 eV on average. So this gap may be too wide, and levels may lie nearer one edge or both than is given.", "The remaining notes are on the crystal's structure and ground state.", "The gap in r²SCAN is typically 20 to 30% too narrow, by our tests."], "caution": "Some of these results are doubtful; see the notes after them.", "values": {"host_band_gap_eV": 7.3, "stable_charges": [0, -1], "further_charges_may_be_stable": true, "transition_levels": [{"charges": "0/-1", "above_valence_band_eV": 2.39, "below_conduction_band_eV": 4.92}]}, "structure": {"cell": {"a": 5.306, "c": 3.953}, "sites": [["Li", "3f", 0.311, 0, 0], ["Li", "3g", 0.6449, 0, 0.5], ["O", "2e", 0, 0, 0.3097], ["O", "4h", "1/3", "2/3", 0.1917]], "relaxed_in": "r²SCAN", "starting_structure": "a guess, made by putting other elements into another crystal's structure, and relaxing or resizing it with learned potentials"}, "ground_state": {"method": "r²SCAN", "program": "our DFT code", "energy_above_hull_meV_per_atom": 14, "magnetic_order": "none"}, "notes_on_the_results": {"notes": ["Charges from +1 to −1 were calculated, in a supercell of 96 atoms whose images lie 9.5 Å apart. There, at one mean-value k-point, away from Γ, VASP relaxed ten defect structures with PBEsol, and then, with r²SCAN, the best at each charge that the defect held. A relaxation stops, often at its first step in the second functional, once it is predicted to gain under 4 meV more in the first or 8 meV in the second, and that gain is counted. One that runs out of steps may have up to 50 meV left. The size correction (after Kumagai and Oba) uses a static permittivity of 6.8 to 11.5 by axis. Of two sites it is on the one that is lowest at a charge of +1, by 0.21 eV in PBEsol. Its other charges were started only there, and on another site its levels may differ.", "VASP then ran DD-RSH-CAM on two of the defect's structures and on the perfect cell, with the atoms held. Those are the states that were stable in r²SCAN or might become so, and the hybrid hasn't tested any other charge. The valence-band top is the perfect cell's highest level, moved by r²SCAN's step from its k-point to the true top, and the gap of 7.3 eV is DD-RSH-CAM's by our DFT code. DD-RSH-CAM's share of exact exchange falls from 100% at short range to 36% at long range, which is the inverse of the crystal's electronic permittivity, and is half way between at 0.3 Å.", "As the Fermi level rises through the gap, the defect's charge goes from 0 to −1. (0/−1) lies 2.39 eV above the valence-band top and 4.92 eV below the conduction-band bottom. No positive state was found to be stable in the gap (but no starting structure put a second hole into the first one's distortion).", "Counting from the valence-band top, the study from r²SCAN's energies, in HSE06's gap of 4.2 eV, has (0/−1) at 1.33 eV. That puts (0/−1) 2.90 eV below HSE06's conduction-band bottom. That study's energy at a charge of 0 isn't plain r²SCAN's, whose self-interaction tends to spread a carrier. The trapped hole's energy is taken from its orbital, as calculated in the same structure without that carrier.", "At a charge of 0, with one unpaired electron and 89% of the atoms' spin on two O, it has 6 Li at 1.96 to 2.05 Å and 2 O at 2.25 Å, where O had 2 O at 1.52 to 2.44 Å and 6 Li at 1.98 to 2.10 Å, and lies 0.3 Å off the site. At a charge of −1, it has 6 Li at 1.97 to 2.06 Å and 2 O at 2.20 to 2.23 Å, where O had 1 O at 1.52 Å and 6 Li at 1.98 to 2.10 Å, and lies 0.3 Å off the site.", "At a charge of −1, DD-RSH-CAM leaves a force of 3.6 eV/Å, net of any in the perfect cell, on an atom, so that state might gain up to some tenths of an eV by relaxing. With self-interaction taken out, the study in r²SCAN traps a hole 1.33 eV from the valence-band top, at a charge of 0. Methods can differ by half an eV or more on such a carrier, even on one structure.", "The remaining notes are on the crystal's structure and ground state.", "The crystal lies 14 meV per atom above another structure of this formula, one from the Materials Project in space group P6_3/mmc."]}, "run_times": {"this_property": ["Our DFT code, r²SCAN DFPT permittivity and Born charges with their ground state (12 atoms, 150 k-points, further k-points of its own for the field's response): 17 s on 4 vCPUs (AMD EPYC).", "Our DFT code, RPA@r²SCAN dielectric matrix at one q-point with its ground state (12 atoms, 2×2×2 k-mesh, 865 empty bands, 150 eV screening cutoff): 11 s on 4 vCPUs (AMD EPYC).", "Our DFT code, DD-RSH-CAM single point (12 atoms, 150 k-points): 19 s on 16 vCPUs (AMD EPYC).", "Our DFT code, r²SCAN single point (12 atoms, 150 k-points): 6 s on 4 vCPUs (AMD EPYC).", "Our DFT code, HSE06 single point (12 atoms, 150 k-points): 11 s on 16 vCPUs (AMD EPYC).", "Our DFT code, r²SCAN single point with band energies (12 atoms, 288 k-points, bands at 4 k-points): 7 s on 4 vCPUs (AMD EPYC).", "Our DFT code, r²SCAN DFPT Γ-point phonons, permittivity and Born charges with their ground state (12 atoms, 150 k-points, further k-points of its own for the field's response): 25 s on 16 vCPUs (AMD EPYC).", "pydefect, finite-size charge corrections, 24 runs: 2 to 3 s each on 4 vCPUs, summing to 49 s.", "Its runs, timed or not, include those on the perfect crystal, and the semilocal search for the defect's structures."]}}